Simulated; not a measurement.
{"formula": "TiFeSn", "space_group": "Pnma", "property": "electric field gradients and quadrupole couplings", "method": {"name": "r²SCAN", "program": "dft", "known_error": "In our tests on 74 crystals, none a known magnet or with a U, 83 quadrupole couplings lay typically 10% from the measured ones, but small ones can be far off, and in four salts with nearly degenerate d orbitals Fe's Mössbauer splittings were mostly 1.6 to 3 times too large."}, "notes": ["The gradients are for atoms at rest. Vzz is the tensor's principal value of largest size. A coupling is the size of eQVzz/h, for the isotope's tabulated quadrupole moment Q (Stone, IAEA, INDC(NDS)-0833, 2021).", "Spin–orbit coupling is left out, which can move the gradients at and beside Sn. In our tests it moved some heavy elements' by next to nothing, and Bi's in Bi₂Se₃ by over half.", "The gradients are those of the magnetic state, whose order, uneven filling of the orbitals or slight distortion can give a site a gradient or an asymmetry that the structure's symmetry forbids. Where it makes a site's atoms differ, the largest is given. An NQR line leaves out the hyperfine field of that order, which would split it.", "The remaining notes are on the crystal's structure and ground state.", "r²SCAN puts the magnetic metals Cr, Fe and Co too low in energy beside many of their compounds, so one that has been made can seem unstable, most of all where that element is among its competing phases.", "r²SCAN can give a metal moments that are too large, or that the real one lacks, and can choose the wrong order."], "caution": "Some of these results are doubtful; see the notes after them.", "values": {"sites": {"Ti": {"Vzz_1e21_V_per_m2": -2.71, "asymmetry": 0.01, "Vzz_axis": "along a", "isotope": "49Ti", "quadrupole_coupling_size_MHz": 16.2, "highest_NQR_line_MHz": 3.47}, "Fe": {"Vzz_1e21_V_per_m2": 5.89, "asymmetry": 0.1}, "Sn": {"Vzz_1e21_V_per_m2": 11.9, "asymmetry": 0.15}}}, "structure": {"cell": {"a": 5.892, "b": 4.427, "c": 7.706}, "sites": [["Ti", "4c", 0.0018, 0.25, 0.2666], ["Fe", "4c", 0.1778, 0.25, 0.5772], ["Sn", "4c", 0.2149, 0.25, 0.9162]], "relaxed_in": "r²SCAN", "starting_structure": "a guess, made by putting other elements into a known structure and scaling its cell"}, "ground_state": {"method": "r²SCAN", "program": "dft", "energy_above_hull_meV_per_atom": 66, "magnetic_order": "antiferromagnetic"}, "notes_on_the_results": {"notes": ["Among the atoms of Ti, Vzz lies along 2 different directions.", "At Fe and Sn, a coarser mesh of k-points may change the gradient by up to a quarter, or by 0.04 × 10²¹ V/m² where it is small.", "The remaining notes are on the crystal's structure and ground state.", "The crystal's relaxation moved far from the starting structure."]}, "run_times": {"this_property": ["r²SCAN single point with electric field gradients, 2 runs (12 atoms, spin-polarised): 53 s (450 k-points) and 1.9 min (960 k-points) on 16 vCPUs (AMD EPYC)."]}}